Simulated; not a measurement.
{"formula": "Rb3Sb", "space_group": "P6_3/mmc", "property": "doping limits", "method": {"name": "r²SCAN+rVV10 supercells of the charged native defects, at one k-point, corrected for their size, and set against HSE06's band edges", "program": "VASP 6.6.1, with our DFT code for the band edges and the permittivity, and pydefect 0.10.1 for the correction", "known_error": "Where two crystals' limits differed by 0.75 eV or more, the one with the lower value had reached the higher measured carrier density in 26 of 26 p-type pairs, mostly against three oxides, and 36 of 47 n-type ones, and in wide gaps the limits can be too hopeful by 0.7 eV or more."}, "notes": ["The limits are from vacancies of Rb and Sb; interstitial Rb and Sb; the antisites Sb on Rb and Rb on Sb. Net charges are in brackets, with any spin. With its electrons paired, each is taken at its usual charges, or, if it has none, at growing charges of both signs, up to one that is too great for it, and beyond 4 only as far as its ions' full charges lead. Unpaired electrons are tried where one of those states has a level for them. A listed state needn't be the defect's stable one anywhere in the gap, and at a high charge may include carriers that the host traps beside it. The supercell has 48 atoms, and its images lie 10.9 Å apart. There, at one mean-value k-point, away from Γ, VASP relaxed 71 defect structures with PBEsol, and then, with r²SCAN+rVV10, each defect's best at each charge that it held. A relaxation stops, often at its first step in the second functional, once it is predicted to gain under 4 meV more in the first or 8 meV in the second, and that gain is counted. One that runs out of steps may have up to 50 meV left. The size correction (after Kumagai and Oba) uses a static permittivity of 9.8 to 15.9 by axis.", "A limit is the Fermi level at which the first of these native defects costs nothing, and says nothing of whether a dopant dissolves or is shallow."], "caution": "Some of these results are doubtful; see the notes after them.", "values": {"host_band_gap_eV": 0.65, "p_type_limit_above_valence_band_eV": null, "n_type_limit_below_conduction_band_eV": -0.84, "growth_for_these_limits": "the best for each doping"}, "structure": {"cell": {"a": 6.306, "c": 11.124}, "sites": [["Rb", "2b", 0, 0, 0.25], ["Rb", "4f", "1/3", "2/3", 0.5837], ["Sb", "2c", "1/3", "2/3", 0.25]], "relaxed_in": "r²SCAN+rVV10", "starting_structure": "a calculated one from the Materials Project"}, "ground_state": {"method": "r²SCAN+rVV10", "program": "our DFT code", "energy_above_hull_meV_per_atom": 0, "magnetic_order": "none"}, "notes_on_the_results": {"notes": ["Aligned by the mean electrostatic potential, HSE06's valence-band top lies 0.20 eV below r²SCAN+rVV10's, and its conduction-band bottom 0.05 eV above r²SCAN+rVV10's, whose gap is 0.40 eV with the supercell's settings. These values leave out spin–orbit coupling, which narrows the ground state's gap by 0.03 eV. The chemical potentials are bounded by the crystal's competing phases, calculated in our DFT code with r²SCAN+rVV10 at 0 K. Any lower form of its own formula is ignored.", "p-type limit: not settled, since the whole cell rearranged around interstitial Sb (3+), which might pin first. The structures that did settle put it at 0.32 eV or more, counted from the valence-band top into the gap. With the Fermi level at that value, interstitial Rb (+) costs nothing. This is with chemical potentials, counted from the elements at 0 K, of −0.41 eV for Rb and −0.83 eV for Sb, in equilibrium with solid Rb₂Sb (structure by analogy). The limit depends on how stable solid Rb₂Sb really is, for which only a predicted structure was used.", "In that growth, with the Fermi level at the valence-band top, the formation energies, in the order in which the donors would pin it, are −0.32 eV for interstitial Rb (+), 0.81 eV for the Sb vacancy (2+, spin 1/2), 0.91 eV for Sb on Rb (2+), 1.55 eV for the Sb vacancy (3+), 0.83 eV for Sb on Rb (+, spin 1/2), 1.02 eV for the Sb vacancy (+), 2.42 eV for Rb on Sb (2+), 1.82 eV for interstitial Sb (+) and 2.90 eV for Rb on Sb (+, spin 1/2). Where a defect costs more at a greater charge, by these energies it never takes that charge with the Fermi level in the gap. For a lower form of interstitial Sb (+) there is only a rough estimate from PBEsol, by which it would pin the Fermi level later. Interstitial Rb (+) has 8 Rb at 3.71 to 4.04 Å and 4 Sb at 4.12 to 4.49 Å, and 2 Rb atoms have moved 1.1 Å away from it.", "n-type limit: −0.84 eV, counted from the conduction-band bottom into the gap, and so inside the band. Only with the Fermi level there would the Rb vacancy (−) cost nothing. This is in the growth that favours n-type doping most, with chemical potentials, counted from the elements at 0 K, of 0.00 eV for Rb and −2.06 eV for Sb, in equilibrium with elemental Rb.", "In that growth, with the Fermi level at the conduction-band bottom, the formation energies, in the order in which the acceptors would pin it, are 0.84 eV for the Rb vacancy (−), 2.71 eV for Sb on Rb (2−), 4.81 eV for interstitial Sb (3−), 3.33 eV for Rb on Sb (2−, spin 1), 3.82 eV for interstitial Sb (2−, spin 1/2), 2.44 eV for Sb on Rb (−, spin 1/2) and 2.58 eV for Rb on Sb (−, spin 1/2). Where a defect costs more at a greater charge, by these energies it never takes that charge with the Fermi level in the gap. For interstitial Sb (−) there is only a rough estimate from PBEsol, by which it would pin the Fermi level later. Around the Rb vacancy (−), its 7 nearest Rb (at first 3.70 to 4.09 Å away) move about 0.35 Å inwards, and its 4 nearest Sb (at first 3.71 to 4.08 Å away) move about 0.2 Å outwards.", "Sb on Rb (4+), Sb on Rb (3+), Rb on Sb (4+) and Rb on Sb (3+) are left out, since each doesn't hold that charge here, and takes electrons from the valence band or from distant atoms. The Sb vacancy (3−), the Sb vacancy (−), the Sb vacancy (2−), Sb on Rb (4−), Sb on Rb (3−), Rb on Sb (4−) and Rb on Sb (3−) are left out, since each doesn't hold that charge here, and gives electrons to the conduction band or to distant atoms. Whether a defect holds a charge was tested only in PBEsol or r²SCAN, so a state that is left out might be held with the Fermi level between r²SCAN's band edge and HSE06's. The n-type limit lies beyond r²SCAN's own band edge, so such a state could pin the Fermi level sooner. A hole or an electron in a wide orbital that is made of a band's own states is taken to move with that band's edge from r²SCAN to HSE06. The formation energies above include that change, which is 0.40 eV for the Sb vacancy (3+). Far inside a band, a charge state that wasn't calculated can form first. So may one that the defect doesn't hold at the band's edge. Such a limit can therefore be too hopeful, by up to about 1 eV.", "Another form of this crystal is 3 meV per atom lower, so this one may be unstable to a distortion that this supercell can't hold.", "The remaining notes are on the crystal's structure and ground state.", "In r²SCAN+rVV10, a gap as narrow as this crystal's is often half the real one, or less."]}, "run_times": {"this_property": ["Our DFT code, r²SCAN single point, 2 runs (8 atoms): 7 s (32 k-points) and 16 s (144 k-points) on 4 vCPUs (AMD EPYC).", "Our DFT code, r²SCAN single point with band energies, 2 runs (8 atoms, 75 k-points): 15 s (bands at 39 k-points) and 23 s (bands at 56 k-points) on 4 vCPUs (AMD EPYC).", "Our DFT code, HSE06 single point with band energies (8 atoms, 75 k-points, bands at 3 k-points): 1.8 min on 16 vCPUs (AMD EPYC).", "Our DFT code, r²SCAN single point with band energies (8 atoms, 75 k-points, bands at 4 k-points): 8 s on 4 vCPUs (AMD EPYC).", "Our DFT code, r²SCAN DFPT Γ-point phonons, permittivity and Born charges with their ground state (8 atoms, 144 k-points, further k-points of its own for the field's response): 70 s on 16 vCPUs (AMD EPYC).", "Our DFT code, r²SCAN DFPT Γ-point phonons with their ground state (8 atoms, 600 k-points): 84 s on 16 vCPUs (AMD EPYC).", "pydefect, finite-size charge corrections, 89 runs: 2 to 4 s each on 4 vCPUs, summing to 3.2 min.", "Its runs, timed or not, include those on the perfect crystal, and any on an element, but not those behind its hull of competing phases."]}}